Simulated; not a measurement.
{"formula": "LaAu3In7", "space_group": "R-3c", "property": "Mössbauer parameters", "of": {"nucleus": "197Au"}, "method": {"name": "r²SCAN", "program": "dft", "known_error": "Those of linear gold(I) were 11 to 38% too small, and those of square-planar gold(III) up to 1.9 mm/s off, most of all where the measured one is near zero."}, "notes": ["Spin–orbit coupling is left out, which can move the gradients at and beside Au and In. In our tests it moved some heavy elements' by next to nothing, and Bi's in Bi₂Se₃ by over half.", "The line was fitted to shifts from −1.47 to +2.45 mm/s, so one outside that range may be further off."], "values": {"sites": {"Au": {"isomer_shift_mm_per_s": null, "quadrupole_splitting_mm_per_s": -0.99, "Vzz_1e21_V_per_m2": -9.04, "asymmetry": 0.44, "Vzz_axis": "at 26° to its shortest bond (to In)"}}}, "structure": {"cell": {"a": 8.868, "c": 22.636}, "sites": [["La", "6b", 0, 0, 0], ["Au", "18e", 0.3181, 0, 0.25], ["In", "6a", 0, 0, 0.25], ["In", "36f", 0.0133, 0.2132, 0.1349]], "relaxed_in": "r²SCAN", "starting_structure": "a guess, made by putting other elements into a known structure and scaling its cell"}, "ground_state": {"method": "r²SCAN", "program": "dft", "energy_above_hull_meV_per_atom": 12, "magnetic_order": "none"}, "notes_on_the_results": {"notes": ["The parameters are for atoms at rest. Velocities are for the γ ray of 77.3 keV. The splitting has the sign of eQVzz, for the ground level's tabulated quadrupole moment Q of +547 mb (Stone, IAEA, INDC(NDS)-0833, 2021).", "At Au the isomer shift comes out as +2.75 mm/s.", "By Löwdin's projections in the DFT code, Au's d orbitals hold 9.59 electrons, and dxy + dx²−y² − (dxz + dyz)/2 − dz² is −0.01, with z along the axis of Vzz. These counts move charge from anions to cations, so they compare only between sites with like neighbours, and to about 0.03 electron. A positive imbalance makes Vzz more positive, but uneven p orbitals, which aren't counted, often outweigh it.", "The isomer shift is against a source in Pt, from the density at the nucleus by a straight line that is fitted to the measured shifts of 12 sites. It misses those by nearly a fifth of their range, so the shift isn't given as a value."]}, "run_times": {"this_property": ["r²SCAN single point with electric field gradients (22 atoms, 7×7×7 k-mesh): 4.1 min on 4 vCPUs (Intel Xeon).", "r²SCAN single point with electric field gradients on a coarser k-mesh as a check (22 atoms, 6×6×6 k-mesh): 2.2 min on 4 vCPUs (Intel Xeon).", "r²SCAN single point (22 atoms, 6×6×6 k-mesh): 40 s on 16 vCPUs (Intel Xeon).", "Together these used 36 vCPU-minutes."]}}